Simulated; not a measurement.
{"formula": "Cu2TeI4", "space_group": "I4/m", "property": "band gap", "method": {"name": "HSE06, without phonons or spin–orbit coupling, but for the values that name the coupling", "program": "dft", "known_error": "In our tests on 80 compounds of Cu or Ag, HSE06 missed the measured gap by 0.35 eV on average, and was usually too narrow."}, "notes": ["HSE06's band edges were sought on its k-mesh, at points where the ground state's bands lie at or near their edges, and where its own levels pointed to a narrower gap. So a place that symmetry doesn't fix is usually taken from those bands, and is only rough.", "The change that spin–orbit coupling makes to the gap is from HSE06 made self-consistent with it.", "Coordinates of k are in the reciprocal axes of the conventional cell.", "The remaining notes are on the crystal's structure and ground state.", "r²SCAN binds monovalent Cu in halides too weakly against divalent Cu and the metal, by 0.3 to 0.5 eV for each Cu atom in our tests against measurement. So it makes the real CuCl, CuBr and CuI unstable, and halides with less Cu too stable."], "values": {"band_gap_eV": 1.99, "gap_type": "indirect", "valence_top_at": "Γ", "conduction_bottom_at": "near k = (0.45, 0.16, 0.01)", "least_direct_gap_eV": 2.1, "least_direct_gap_at": "near k = (0.36, 0.16, 0.01)", "band_gap_with_spin_orbit_eV": 1.87, "gap_type_with_spin_orbit": "indirect, but nearly direct", "least_direct_gap_with_spin_orbit_eV": 1.89}, "structure": {"cell": {"a": 8.025, "c": 6.927}, "sites": [["Cu", "4d", 0, 0.5, 0.25], ["Te", "2a", 0, 0, 0], ["I", "8h", 0.1746, 0.3323, 0]], "relaxed_in": "r²SCAN+rVV10", "starting_structure": "a calculated one from the Alexandria database"}, "ground_state": {"method": "r²SCAN+rVV10", "program": "dft", "energy_above_hull_meV_per_atom": 57, "band_gap_eV": 1.23, "band_gap_with_spin_orbit_eV": 1.18, "magnetic_order": "none"}, "run_times": {"this_property": ["HSE06 single point with band energies, 2 runs (7 atoms, bands at 3 k-points): 13 s (3×3×3 k-mesh) and 25 s (4×4×4 k-mesh) on 16 vCPUs (Intel Xeon).", "HSE06+SOC single point with band energies (7 atoms, 3×3×3 k-mesh, bands at 3 k-points): 2.0 min on 16 vCPUs (Intel Xeon).", "Together these used 42 vCPU-minutes."]}}